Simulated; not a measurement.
{"formula": "Pt3Te4", "space_group": "R-3m", "property": "barrier to an atom's migration", "of": {"atom": "Te", "mechanism": "vacancy", "path": "the easiest that leads in all three directions"}, "method": {"name": "r²SCAN+rVV10 in a supercell, on paths from nudged elastic bands in the learned potential PET-MAD", "program": "The DFT code, with UPET 0.3.1 and ASE 3.30 for the paths"}, "notes": ["The barrier is the least energy, above the lowest form of one isolated vacancy, at which the hops that were found join into one network in three directions. The energy to make the vacancy, its binding to other defects, and zero-point motion are left out.", "The supercell has 112 atoms and repeats every 15.1 Å, with the crystal's lattice held. The vacancy is neutral, since the crystal is a metal.", "The potential's own figures and the size corrections come from structures that the learned potential PET-MAD relaxed and DFT didn't. The potential was trained on r²SCAN.", "Each energy has its own size correction, for the strain between the defect and its periodic copies, which the potential finds in a cell of 224 atoms. The nearest copies lie hardly farther off in the larger cell, so it shows only part of the strain.", "An element's sites are numbered in the order in which the structure lists them.", "The search follows a limited number of forms and hops, and can miss a lower path.", "Fixed settings of the search for hops, unless a run says otherwise: BFGS relaxes the defect's forms to 0.015 eV/Å or for 150 steps, whichever comes first. Each hop is first relaxed halfway along, in up to 5 of the roomiest ways past the atoms in between. Only hops that may bear on a barrier, and a few more, get a band, by one of those ways. Another way gets one only if its middle lies below that band's top, so a lower way can be missed. A band starts with 5 to 9 images between its ends, and has springs of 1 eV/Å² and the improved tangent. FIRE moves it to 0.3 eV/Å or for 25 steps, and then, with its top image climbing and looser limits for the others, to 0.04 eV/Å or for 80 steps. A band that passes a resting place is split there. A top image that hasn't settled is then moved on its own, by BFGS. A hop is given up if its ends relax to other places, if over 0.12 eV/Å is left on its top image, or if an atom jumps over 2.2 Å between images. In a larger cell BFGS relaxes each form and saddle to 0.01 eV/Å or for 110 steps, with a saddle kept from moving along its band. Any band still running 120 minutes into the search is stopped, and so is any relaxation at 180 minutes.", "Fixed settings of DFT's correction of a hop: it takes up to 10 quasi-Newton steps, which start from the potential's force constants and move no atom over 0.2 Å. They end once the next is predicted to change the energy by under 0.02 eV, or 0.06 after the last that is allowed, and that change is added. A saddle whose first forces reach 0.15 eV/Å (rms) is also tested by a step off it, if any step is left.", "The values leave out spin–orbit coupling."], "caution": "Some of these results are doubtful; see the notes after them.", "structure": {"cell": {"a": 3.996, "c": 35.965}, "sites": [["Pt", "3a", 0, 0, 0], ["Pt", "6c", 0, 0, 0.1464], ["Te", "6c", 0, 0, 0.2949], ["Te", "6c", 0, 0, 0.4459]], "relaxed_in": "r²SCAN+rVV10", "starting_structure": "a measured one from the Crystallography Open Database"}, "values": {"barrier_in_all_three_directions_eV": 2.77, "hops_calculated_in_DFT": [{"between": "Te1 and Te1", "length_Å": 3.6, "saddle_above_the_lowest_form_eV": 2.77}], "neighbours_of_the_moving_atom": {"at_the_limiting_saddle": "2 Pt at 2.48 Å, 1 more Pt at 2.94 Å and 3 Te at 3.09 to 3.58 Å", "nearest_other_atom_there": "Te at 3.83 Å", "nearest_Pt_there_had_they_not_moved": "2.12 Å", "nearest_Pt_when_it_is_on_its_lattice_site": "3 at 2.69 Å"}, "size_correction_in_the_barrier_eV": 0.01, "by_the_learned_potential_alone": {"barrier_in_all_three_directions_eV": 2.52, "energies_along_the_limiting_hop_without_size_correction_eV": [0.0, 0.14, 0.79, 2.02, 2.52, 2.21, 1.1, 0.21, 0.01], "limiting_hop_bows_by_Å": 0.6}}, "ground_state": {"method": "r²SCAN+rVV10", "program": "dft", "energy_above_hull_meV_per_atom": 0, "magnetic_order": "none"}, "notes_on_the_results": {"notes": ["As the potential relaxes it, without DFT, the vacancy is lowest at Te1. It is 0.76 eV higher at Te2.", "The path also needs 2 other kinds of hop, with lower saddles, which this calculation left to the potential.", "On the potential's vacancy and saddle, r²SCAN+rVV10 found forces of 0.07 eV/Å (rms). Relaxing them in r²SCAN+rVV10 moved atoms by up to 0.06 Å. That took 1 step for the vacancy and 1 step for the saddle.", "Of 9 candidate hops, the potential has a finished band for 6. With no correction for the cell's size, it has the limiting hop's top at 2.52 eV. The lowest hops that this calculation left to the potential are one from Te2 to Te2, of 3.89 Å along c, with its top at 1.28 eV; one from Te1 to Te2, of 3.53 Å, at 1.94 eV; one from Te1 to Te1, of 4.00 Å along a, at 2.21 eV. Those with no finished band include one from Te2 to Te2, of 5.58 Å, whose roughly relaxed middle lies at 3.55 eV.", "The easiest path, which crosses the crystal in the ab plane, takes 1.63 eV, by a calculation that rests partly on structures which only the potential relaxed.", "To the potential this lattice is squeezed, with a mean pressure of 2.0 GPa, which can shift its own values.", "In the supercell the potential has 1.94 eV for the saddle that limits its own easiest path, and on the same structures, with no atom moved, a second potential, PET-OMat, has 1.58 eV."]}, "run_times": {"this_property": ["The learned potential PET-MAD, relaxations and nudged elastic bands for a vacancy's hops, then single points of the smaller cell in PET-OMat (111 atoms, at least 6 paths, minima and saddles relaxed again with 223 atoms): 10 min on 16 vCPUs (AMD EPYC).", "The learned potential PET-MAD, finite-difference Hessian to precondition DFT's steps, 2 runs (111 atoms): 83 s to 2.1 min each on 4 vCPUs (Intel Xeon).", "r²SCAN+rVV10 single point, 4 runs (111 atoms, 3×3×3 k-mesh): 3.1 to 6.4 min each on 16 vCPUs (AMD EPYC), summing to 17 min.", "Together these used 7.6 vCPU-hours."]}}